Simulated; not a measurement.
{"formula": "Rh6PdPt2", "space_group": "P4_2/mnm", "property": "orbital make-up of the electronic states", "method": {"name": "r²SCAN, with Löwdin's projections of the states", "program": "our DFT code", "known_error": "In our tests on 61 crystals, our DFT code and VASP agreed within 0.05 eV on a centre and 1 point on a share nine times in ten, but another choice of orbitals often changes a share by 10 to 60% of itself, and typically moves a centre by 0.1 eV, or by 0.3 for an early metal's d and 0.7 for a metal's p."}, "notes": ["Our DFT code projects the states on free atoms' orbitals, made orthogonal by Löwdin's method, and our own script averages over energy, so counts and shares are approximate.", "A shell's centre is the mean energy of the middle 80% of its filled states, over all its element's atoms, and its marks are the means around their 10% and 90% points. Its count includes its share of the bonds, so a formally empty shell has one too.", "Energies are from the Fermi level, and states are counted down to −12 eV. A shell may have gaps between its marks, so its centre is a mean and needn't be a level. Weight in a distant band can pull a mark far out, and the centre too.", "Densities of states are of both spins, and are converged to about 5%, except beside narrow peaks and in dips. Those at the Fermi level are averaged over about 0.1 eV, so beside a steep edge they take in its tail.", "The rest of the states lies in shells that aren't named, such as most elements' outer s, or in no orbital, as between the atoms. Most metals' empty p shells aren't projected on, so their neighbours' counts and shares take in part of that weight.", "These states are calculated without spin–orbit coupling, which would split Pt 5d."], "caution": "The crystal's structure or ground state is in some doubt; see the notes after the results.", "structure": {"cell": {"a": 8.154, "c": 3.845}, "sites": [["Rh", "4f", 0.3306, 0.3306, 0], ["Rh", "8i", 0.0014, 0.3381, 0], ["Pd", "2a", 0, 0, 0], ["Pt", "4g", 0.3315, 0.6685, 0]], "relaxed_in": "r²SCAN", "starting_structure": "a calculated one from the Alexandria database"}, "values": {"filled_shells": {"Rh 4d": {"electrons_per_atom": 8.2, "centre_eV": -2.99, "lower_mark_eV": -5.6, "upper_mark_eV": -0.6}, "Pd 4d": {"electrons_per_atom": 9.2, "centre_eV": -3.41, "lower_mark_eV": -5.7, "upper_mark_eV": -1.1}, "Pt 5d": {"electrons_per_atom": 8.8, "centre_eV": -3.87, "lower_mark_eV": -5.9, "upper_mark_eV": -1.0}}, "states_at_the_fermi_level_per_eV_per_atom": 1.59, "mean_states_per_eV_per_atom_in_ranges_from_the_fermi_level": {"−1.5 to 0 eV": 1.24, "−0.3 to 0 eV": 1.35, "0 to 0.3 eV": 1.91, "0 to 1.5 eV": 0.9}, "shares_at_the_fermi_level_percent": {"Rh 4d": 75, "Pt 5d": 15, "Pd 4d": 7, "the rest": 3}, "states_at_the_fermi_level_per_eV_per_atom_of_its_element": {"Rh 4d": 1.79, "Pd 4d": 0.93, "Pt 5d": 1.1}}, "ground_state": {"method": "r²SCAN", "program": "our DFT code", "energy_above_hull_meV_per_atom": 29, "magnetic_order": "ferromagnetic", "kind_of_order_is_decided_in_this_method": false}, "notes_on_the_results": {"notes": ["Within 1.5 eV of the Fermi level the density of states, per eV and atom and averaged over about 0.1 eV, is highest (1.99) at +0.20 eV. Within 1.5 eV of the Fermi level it is lowest (0.21) at +1.25 eV.", "The remaining notes are on the crystal's structure and ground state.", "The magnetic order is undecided, since the lowest states are too close to rank with confidence. DFT often gives a metal weak moments that the real one lacks, so this one's may not be real."]}, "run_times": {"this_property": ["Our DFT code, r²SCAN single point with density of states, 2 runs (18 atoms, 1,088-point k-mesh for the density of states, spin-polarised): 3.2 min (225 k-points) and 7.3 min (686 k-points) on 16 vCPUs (Intel Xeon)."]}}